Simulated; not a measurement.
{"formula": "LiCuO", "space_group": "I4/mmm", "property": "point defect", "of": {"defect": "Cu vacancy"}, "method": {"name": "r²SCAN supercell at one k-point, searched from several starting structures in PBEsol, corrected for its size, and set against HSE06's band edges", "program": "VASP 6.6.1, with our DFT code for the band edges and the permittivity, and pydefect 0.10.1 for the correction", "known_error": "This sort of defect wasn't checked systematically, but donors' levels deeper than 0.1 eV were 0.4 eV from measured ones on average, and anion vacancies' 0.6 eV, and localised holes were up to 0.8 eV too deep; formation energies were 0.5 eV off for Schottky and Frenkel pairs, nearly all in halides, and a like calculation of neutral oxygen vacancies was 0.8 eV off."}, "notes": ["Charges from +1 to −1 were calculated, in a supercell of 96 atoms whose images lie 11.4 Å apart. There, at one mean-value k-point, away from Γ, VASP relaxed eight defect structures with PBEsol, and then, with r²SCAN, the best at each charge that the defect held. A relaxation stops, often at its first step in the second functional, once it is predicted to gain under 4 meV more in the first or 8 meV in the second, and that gain is counted. One that runs out of steps may have up to 50 meV left. The size correction (after Kumagai and Oba) uses a static permittivity of 6.4 to 8.6 by axis.", "The remaining notes are on the crystal's structure and ground state.", "r²SCAN puts Cu's and Ag's filled d levels too high, so such a compound's gap is typically 0.8 to 1.5 eV too narrow, and can close."], "caution": "Some of these results are doubtful; see the notes after them.", "structure": {"cell": {"a": 8.394, "c": 3.824}, "sites": [["Li", "8i", 0.3518, 0, 0], ["Cu", "8h", 0.3412, 0.3412, 0], ["O", "8j", 0.1904, 0.5, 0]], "relaxed_in": "r²SCAN", "starting_structure": "a measured one from the Crystallography Open Database"}, "values": {"host_band_gap_eV": 2.29, "stable_charges": [0, -1], "further_charges_may_be_stable": true, "transition_levels": [{"charges": "0/-1", "above_valence_band_eV": 0.37, "below_conduction_band_eV": 1.92}], "formation_energy_with_fermi_level_at_valence_band_top_eV": {"0": 1.63, "-1": 2.0}, "formation_energy_with_fermi_level_in_mid_gap_eV": 0.85, "growth_for_these_energies": {"favours_the_defect": "most", "chemical_potentials_from_elements_at_0_K_eV": {"Cu": -0.04}, "in_equilibrium_with": ["solid Li₂CuO₂ from the Materials Project"]}, "opposite_growth": {"chemical_potentials_from_elements_at_0_K_eV": {"Cu": 0.0}, "in_equilibrium_with": ["elemental Cu"], "adds_to_formation_energy_eV": 0.04}, "unpaired_electrons": {"0": 1, "-1": 0}}, "ground_state": {"method": "r²SCAN", "program": "our DFT code", "energy_above_hull_meV_per_atom": 0, "magnetic_order": "none"}, "notes_on_the_results": {"notes": ["Aligned by the mean electrostatic potential, HSE06's valence-band top lies 0.66 eV below r²SCAN's, and its conduction-band bottom 0.11 eV above r²SCAN's, whose gap is 1.52 eV with the supercell's settings. Unless it is said below, a deep level stays put while those edges move, so its depth changes by that edge's shift.", "At the level (0/−1) the hole is localised on a single Cu (one with 2 O neighbours), though it is at the point of spreading. Its energy is taken from the orbital that it empties, in the distorted cell with that orbital filled, since r²SCAN would spread it out, and moves with the valence-band top from r²SCAN to HSE06. In our tests holes that spread this far over their neighbours came out 0.2 to 0.3 eV too deep in a cell of the usual size. It isn't known whether the defect can turn positive, since no starting structure put a second hole into the first one's distortion.", "At a charge of −1, its 2 nearest O (at first 1.84 Å away) move about 0.1 Å outwards. At a charge of 0 the defect has the localised hole. 43% of its orbital is on one Cu, with 16% on one O and 11% on another Cu nearby. The first Cu's 2 bonds to O, of 1.79 to 1.86 Å, shorten by 0.03 Å. The angle between those two bonds closes from 180° to 167°.", "The following capture's numbers are only for information, and aren't settled, since the carrier is loosely trapped, and in GaN such a one's emission came out 0.8 eV too low. At a charge of 0 the defect can capture an electron from the conduction-band bottom, which frees 1.92 eV. The atoms then move, by 2.1 amu^½ Å in mass-weighted distance, and give 0.35 eV to phonons, so the emission peaks at 1.57 eV. Of that relaxation, 0.11 eV is the correction for the cell's size, mostly for the ions' polarisation beyond it. The motion and its forces are only those within the cell. By the forces that set off that motion, the phonons' mean energy is 57 meV, and so the Huang–Rhys factor is 6.1. That makes the band 0.33 eV wide at half its height in the cold, and 0.37 eV at 300 K. The two states' parabolas cross 1.8 eV up, which is the classical barrier to capture without light. Any error in HSE06's gap passes into these energies.", "With the Fermi level at the valence-band top, the formation energy is 3.64 eV at a charge of +1. By these runs that charge is never stable, and in a larger cell the defect may not keep it.", "O₂ is taken as no richer than at 1000 K and 1 bar, and all else is at 0 K. With the Fermi level less than 0.30 eV below the conduction-band bottom its energy is below zero, so it would form until it had pushed the Fermi level back."]}, "run_times": {"this_property": ["Our DFT code, r²SCAN single point (12 atoms, 81 k-points): 9 s on 4 vCPUs (AMD EPYC).", "Our DFT code, HSE06 single point with band energies (12 atoms, 192 k-points, bands at 2 k-points): 51 s on 16 vCPUs (AMD EPYC).", "Our DFT code, r²SCAN single point with band energies (12 atoms, 192 k-points, bands at 4 k-points): 8 s on 4 vCPUs (AMD EPYC).", "Our DFT code, r²SCAN DFPT Γ-point phonons, permittivity and Born charges with their ground state (12 atoms, 160 k-points, further k-points of its own for the field's response): 24 s on 16 vCPUs (AMD EPYC).", "pydefect, finite-size charge corrections, 10 runs: 2 to 3 s each on 4 vCPUs, summing to 22 s.", "Its runs, timed or not, include those on the perfect crystal, and any on an element, but not those behind its hull of competing phases."]}}